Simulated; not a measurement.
{"formula": "Au6AlGe", "space_group": "I4/mmm", "property": "orbital make-up of the electronic states", "method": {"name": "r²SCAN, with Löwdin's projections of the states", "program": "our DFT code", "known_error": "In our tests on 61 crystals, our DFT code and VASP agreed within 0.05 eV on a centre and 1 point on a share nine times in ten, but another choice of orbitals often changes a share by 10 to 60% of itself, and typically moves a centre by 0.1 eV, or by 0.3 for an early metal's d and 0.7 for a metal's p."}, "notes": ["Our DFT code projects the states on free atoms' orbitals, made orthogonal by Löwdin's method, and our own script averages over energy, so counts and shares are approximate.", "A shell's centre is the mean energy of the middle 80% of its filled states, over all its element's atoms, and its marks are the means around their 10% and 90% points. Its count includes its share of the bonds, so a formally empty shell has one too.", "Energies are from the Fermi level, and states are counted down to −12 eV, or −17 for Al 3p, Ge 4s and Ge 4p. A shell may have gaps between its marks, so its centre is a mean and needn't be a level. Weight in a distant band can pull a mark far out, and the centre too.", "Densities of states are of both spins, and are converged to about 5%, except beside narrow peaks and in dips. Those at the Fermi level are averaged over about 0.1 eV, so beside a steep edge they take in its tail.", "These states are calculated without spin–orbit coupling, which would split Au 5d."], "caution": "Some of these results are doubtful; see the notes after them.", "structure": {"cell": {"a": 5.014, "c": 11.169}, "sites": [["Au", "4e", 0, 0, 0.2411], ["Au", "8g", 0, 0.5, 0.1225], ["Al", "2a", 0, 0, 0], ["Ge", "2b", 0, 0, 0.5]], "relaxed_in": "r²SCAN", "starting_structure": "a calculated one from the Alexandria database"}, "values": {"filled_shells": {"Au 5d": {"electrons_per_atom": 9.7, "centre_eV": -4.63, "lower_mark_eV": -6.5, "upper_mark_eV": -2.7}, "Al 3p": {"electrons_per_atom": 2.3, "centre_eV": -4.45, "lower_mark_eV": -8.3, "upper_mark_eV": -0.7}, "Ge 4s": {"electrons_per_atom": 1.8, "centre_eV": -7.76, "lower_mark_eV": -10.7, "upper_mark_eV": -1.3}, "Ge 4p": {"electrons_per_atom": 2.7, "centre_eV": -4.31, "lower_mark_eV": -7.6, "upper_mark_eV": -0.7}}, "states_at_the_fermi_level_per_eV_per_atom": 0.29, "mean_states_per_eV_per_atom_in_ranges_from_the_fermi_level": {"−1.5 to 0 eV": 0.33, "−0.3 to 0 eV": 0.33, "0 to 0.3 eV": 0.28, "0 to 1.5 eV": 0.25}, "shares_at_the_fermi_level_percent": {"Au 5d": 21, "Ge 4p": 17, "Al 3p": 13, "Ge 4s": 1, "the rest": 48}, "states_at_the_fermi_level_per_eV_per_atom_of_its_element": {"Au 5d": 0.083, "Al 3p": 0.3, "Ge 4s": 0.027, "Ge 4p": 0.4}}, "ground_state": {"method": "r²SCAN", "program": "our DFT code", "energy_above_hull_meV_per_atom": 92, "magnetic_order": "none"}, "notes_on_the_results": {"notes": ["Within 1.5 eV of the Fermi level the density of states, per eV and atom and averaged over about 0.1 eV, is highest (0.38) at −1.35 eV. Within 1.5 eV of the Fermi level it is lowest (0.20) at +1.00 eV.", "The rest of the states lies in shells that aren't named, such as most elements' outer s, or in no orbital, as between the atoms. At the Fermi level it is so large that the named shells are a poor description. Most metals' empty p shells aren't projected on, so their neighbours' counts and shares take in part of that weight."]}, "run_times": {"this_property": ["Our DFT code, r²SCAN single point with density of states (8 atoms, 8×8×8 k-mesh, 14×14×14 k-mesh for the density of states): 15 s on 16 vCPUs (AMD EPYC)."]}}